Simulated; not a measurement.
{"formula": "CaFeSi2O6", "space_group": "C2/c", "property": "the elastic constants, and the bulk, shear and Young's moduli", "method": {"name": "small strains, starting from the crystal as relaxed in vdW-DF3-opt2", "program": "VASP 6.6.1", "run_in": "vdW-DF3-opt2", "as_run": ["VASP strained the relaxed crystal, in vdW-DF3-opt2."], "in_general": "The cell is strained slightly along each independent direction, its atoms are relaxed, and the elastic constants are read from the stresses, in the ground state's own method and magnetic order. The moduli are Hill's means for a dense polycrystal at 0 K. They say how a perfect crystal gives at first, and nothing of when it yields or breaks. Our DFT code, VASP or ABINIT gives the forces and stresses, and our own scripts fit the constants to them. Outside our DFT code they also relax the atoms, and they correct VASP's stress for its cutoff."}, "notes": ["VASP strained the relaxed crystal, in vdW-DF3-opt2."], "structure": {"cell": {"a": 9.949, "b": 8.848, "c": 5.19, "beta": 103.5}, "sites": [["Ca", "4e", 0, 0.1954, 0.25], ["Fe", "4e", 0, 0.5807, 0.25], ["Si", "8f", 0.2106, 0.0971, 0.7678], ["O", "8f", 0.1224, 0.4043, 0.1545], ["O", "8f", 0.1341, 0.253, 0.669], ["O", "8f", 0.1479, 0.025, 0.0157]], "relaxed_in": "vdW-DF3-opt2", "starting_structure": "a measured one from the Crystallography Open Database"}, "values": {"bulk_modulus_in_GPa": 123, "shear_modulus_in_GPa": 59, "Young's_modulus_in_GPa": 154}, "notes_on_the_results": {"notes": ["Elastic constants in GPa (atoms relaxed under strains of about 1%, x along a and y in the plane of a and b): C₁₁ = 234, C₁₂ = 95.1, C₁₃ = 71.8, C₂₂ = 175, C₂₃ = 70.9, C₃₃ = 245, C₄₄ = 48.5, C₅₅ = 50.9, C₆₆ = 68.4, C₁₅ = 14.1, C₂₅ = 6.7, C₃₅ = 18.7, C₄₆ = −6.9.", "A polycrystal, by Hill's mean: bulk modulus 123 GPa, shear modulus 59.4 GPa, Young's modulus 154 GPa, Poisson's ratio 0.29."]}, "run_times": {"this_calculation": ["The learned potential PET-OMat, finite-difference Hessian to precondition DFT's relaxation, 9 runs (20 atoms): 11 to 16 s each on 4 vCPUs (AMD EPYC), summing to 2.1 min.", "VASP, vdW-DF3-opt2 relaxation in a fixed cell for the elastic constants, 9 runs (20 atoms, 704 k-points, spin-polarised): from 31 min (3 steps) to 5.1 h (5 steps) on 32 vCPUs, summing to 18 h.", "VASP, vdW-DF3-opt2 single point for the elastic constants (20 atoms, 704 k-points, spin-polarised): 20 min on 32 vCPUs (AMD EPYC).", "Together these used 576 vCPU-hours."]}}